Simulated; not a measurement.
{"formula": "RbLi2Ga2(BO3)3", "space_group": "P2/c", "property": "spin–orbit splittings at the band edges", "method": {"name": "r²SCAN with spin–orbit coupling", "program": "dft", "known_error": "In our tests on 11 semiconductors with no atom heavier than tellurium, r²SCAN's split-off energies were typically 5% under the measured ones (in Carrier and Wei, arXiv:cond-mat/0403409), while its gaps are usually too narrow, and its spin splittings have had only one test against measurement (Sakano et al., arXiv:1205.3005)."}, "notes": ["The bands, and so the gap, were made self-consistent with spin–orbit coupling, with no atom moved.", "The crystal has an inversion, which with time reversal keeps every level twofold, so no band's spins are split.", "Coordinates of k are in the reciprocal axes of the conventional cell.", "The remaining notes are on the crystal's structure and ground state.", "The gap in r²SCAN is typically 20 to 30% too narrow, by our tests."], "structure": {"cell": {"a": 6.277, "b": 4.957, "c": 12.746, "beta": 91.27}, "sites": [["Rb", "2e", 0, 0.2066, 0.25], ["Li", "4g", 0.4962, 0.1713, 0.3656], ["Ga", "4g", 0.2348, 0.3166, 0.5643], ["B", "2f", 0.5, 0.6658, 0.25], ["B", "4g", 0.195, 0.184, 0.9587], ["O", "2f", 0.5, 0.3971, 0.25], ["O", "4g", 0.0447, 0.3007, 0.8938], ["O", "4g", 0.242, 0.0883, 0.4495], ["O", "4g", 0.3022, 0.331, 0.0349], ["O", "4g", 0.4007, 0.179, 0.6712]], "relaxed_in": "r²SCAN", "starting_structure": "a measured one from the Crystallography Open Database"}, "values": {"r²SCAN_gap_without_the_coupling_eV": 4.59, "r²SCAN_gap_with_the_coupling_eV": 4.59, "valence_top_at": "near k = (0.42, 0.5, 0.17)", "conduction_bottom_at": "Γ", "valence_spin_splitting_meV": 0, "valence_spin_splitting_coefficient_α_eV_Å": 0, "conduction_spin_splitting_meV": 0, "conduction_spin_splitting_coefficient_α_eV_Å": 0}, "ground_state": {"method": "r²SCAN", "program": "dft", "energy_above_hull_meV_per_atom": 4, "magnetic_order": "none"}, "notes_on_the_results": {"notes": ["Without the coupling, neither edge is a threefold level that lies clear of the other bands, so no split-off energy is given."]}, "run_times": {"this_property": ["r²SCAN+SOC single point with band energies (34 atoms, 24 k-points, with a search for the band edges over many further k-points): 20 s on 16 vCPUs (AMD EPYC)."]}}